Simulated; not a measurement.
{"step": "RhCl(CO)2* + AlH2* → Rh(CO)2* + AlH2Cl*", "face": "RhAl(110)", "about": "Part of a network of reactions for the thermal atomic layer deposition of RhAl on itself. The slab was cut from the crystal at rev-vdW-DF2's lattice (a = 2.990 Å), and is 6.4 Å thick, with its lowest 50% of atoms held and Al and Rh outermost. In rev-vdW-DF2 it had the lowest surface energy of 8 endings of 5 low-index faces that aren't polar, each in its smallest cell, at chemical potentials midway between those of the film's equilibria with its two neighbouring solids. In rev-vdW-DF2's tests of this slab with Cl, CO and an adatom, a finer k-mesh than the energies' moved an energy of adsorption by up to 0.04 eV (2.3%), a wider cell (where the site was the same) by 0.009 eV (0.5%), and more held layers by 0.06 eV (3.7%), where the percentages are of those energies' mean size.", "method": "Plane-wave PAW DFT in our DFT code. rev-vdW-DF2 made the structures and vibrations, from starts that learned potentials proposed, and r²SCAN+rVV10, optB88-vdW and RPBE are single points on those structures. optB88-vdW is close kin to rev-vdW-DF2, so their agreement shows little, and RPBE has no dispersion, so it binds large fragments too weakly. A star marks what is adsorbed. Each fragment is alone in its cell on a clean face, where a film that grows is crowded and rough. Energies are electronic, with no zero-point energy unless they say so. The slab is Al32Rh32, with its lowest 32 atoms held, in a cell of 1.01 nm² by 25 Å, with a dipole correction. Its k-mesh is 2×2 shifted for structures and 3×3 for energies, which are extrapolated from a Gaussian smearing of 0.2 eV. Each energy had a search for lower electronic states. rev-vdW-DF2's also tested for a magnet, and the other methods have spin only where it found one. Wavenumbers are with the slab held still, so by the reduced mass the stretch of a bond to one of its atoms is too low, by up to about half where that atom is much the lighter. Reactants and products are each at their lowest found, and apart, from runs that aren't among those timed here. For a metal complex that any cycle doses, a whole silane, H2, O2, O3 and N2O, that is only among the forms in which it lands from the gas. Atoms count as bonded within 1.22 times the sum of their covalent radii plus 0.1 Å, and hollows of different stacking aren't told apart.", "search": "The learned potential PET-MAD began 18 scans and 40 guesses with the bonds half made, and refined the lowest, which it also tried at 24 other places. Another learned potential climbed from 32 copies of the lowest tops. DFT tried 2 of the lowest paths, and a lower one may exist. Moves between sites and conformers are taken to be faster than the step. One calculator jumped between all these structures, which is the likely cause of any warning on its trajectory's energy.", "known_errors": ["Against 15 barriers of small molecules on Ru, Rh, Ir and NiAl, derived from measurements (three are those of functionals that match molecular beams, one of them RPBE), the mean absolute error was 0.41 eV (46% of the mean size) in rev-vdW-DF2, 0.50 (55%) in r²SCAN+rVV10, 0.35 (39%) in optB88-vdW and 0.16 (18%) in RPBE. On average rev-vdW-DF2 put the 7 from the gas 0.56 eV (77%) too low, the 5 splittings on the surface 0.29 eV (31%) too low and the 3 recombinations 0.28 eV (22%) too high. In rev-vdW-DF2, 29 differences between them of over 0.2 eV (0.87 on average) were 58% off, and 86% had the right sign. So rev-vdW-DF2 missed our pass mark (0.2 eV and 25%, with differences under 50% off and 85% right in sign). RPBE met it. Trends between faces are barely tested. No measured case had a halogen, a precursor or a large ligand, or was on Mo or a silicide.", "In all 26 whole reactions that were checked against tabulated enthalpies (of metal halides, carbonyls and RuO₄), all four methods put the way from the gaseous precursor to the film too far uphill, by a mean 1.6 to 1.9 eV a molecule (47% to 57% of the mean size). Their spread doesn't show this error, and how it's shared among the steps is unknown.", "A random 162 steps were searched again on PET-MAD alone, about three times as hard and from another seed. In rev-vdW-DF2 its top was over 0.1 eV lower (about 14% of a typical barrier) in 24, and that much higher in 11. Only 10 of the lower ones were converged saddles that lead to the products, and those were at most 0.5 eV lower.", "As a test of the program alone, VASP made r²SCAN+rVV10 single points on the same structures for 1099 steps of smaller fragments without spin. Its barriers differed from our DFT code's by a mean 0.004 eV (0.6% of their mean size), and by at most 0.03."], "outcome": "The top is a saddle that was converged on DFT's forces, with a negative curvature along its mode. DFT relaxations from its two sides gave the structures before and after it. Those could stop at 0.05 eV/Å, so either may be a shelf and no true minimum. It's the highest point of a path of several stages, not all of which DFT followed. The saddle's mode hardly changes the reacting Rh–Cl or Cl–Al distance, so it's mainly another motion, such as a turn, a slide or an approach to the slab.", "top_above_the_reactants_eV": {"rev-vdW-DF2": 0.38, "r²SCAN+rVV10": 0.58, "optB88-vdW": 0.27, "RPBE": 0.14, "range": "0.44 eV, 128% of their mean size (0.31 eV without RPBE)"}, "reaction_energy_eV": {"rev-vdW-DF2": -1.3, "r²SCAN+rVV10": -1.41, "optB88-vdW": -1.27, "RPBE": -1.56, "range": "0.29 eV, 21% of their mean size (0.14 eV without RPBE)", "signs": "agree"}, "rates": {"about": "By transition-state theory, at kT/h over the highest in free energy of the top and the two sides, with no tunnelling, diffusion or count of equivalent paths. Where two fragments meet, a constant is per site, and is to be multiplied by both coverages. The adsorbate's atoms vibrate harmonically on a rigid slab, with imaginary modes and those under 50 cm⁻¹ raised to that, which understates the entropy of what is loosely bound.", "°C": [200, 300, 400], "forward": {"rev-vdW-DF2_zero_point_change_to_the_top_eV": 0.0, "rev-vdW-DF2_prefactor_over_the_top_at_300_°C_per_s": "1.2e+13", "log10_rate_constant_per_s": {"rev-vdW-DF2": [9.0, 9.8, 10.3], "r²SCAN+rVV10": [6.9, 8.0, 8.7], "optB88-vdW": [10.2, 10.7, 11.1], "RPBE": [11.6, 11.9, 12.1], "range": [4.7, 3.9, 3.4], "range_without_RPBE": [3.3, 2.7, 2.4]}}, "backward": {"rev-vdW-DF2_zero_point_change_to_the_top_eV": 0.02, "rev-vdW-DF2_prefactor_over_the_top_at_300_°C_per_s": "2.1e+12", "log10_rate_constant_per_s": {"rev-vdW-DF2": [-5.8, -2.6, -0.4], "r²SCAN+rVV10": [-9.1, -5.4, -2.8], "optB88-vdW": [-4.3, -1.4, 0.6], "RPBE": [-6.0, -2.8, -0.5], "range": [4.8, 4.0, 3.4], "range_without_RPBE": [4.8, 4.0, 3.4]}}}, "in_rev-vdW-DF2": {"apart": {"RhCl(CO)2*": "Rh to 1 Al and 2 Rh; C to 1 Rh (×2); Cl to 1 Al and 1 Rh", "AlH2*": "Al to 2 Al and 2 Rh; H to 1 Rh", "AlH2Cl*": "Al to 2 Al and 2 Rh; H to 1 Rh (×2)", "Rh(CO)2*": "Rh to 2 Al and 2 Rh; C to 1 Rh (×2)"}, "along_the_path": {"before": {"eV_against_the_top_on_the_structures_mesh": -0.3, "parting_Rh1–Cl6_Å": 2.57, "forming_Cl6–Al7_Å": 2.4, "bonded": "Rh to 1 Al and 2 Rh; C to 1 Rh; Cl to 1 Al; Al to 2 Al and 2 Rh; H to 1 Rh"}, "top": {"eV_against_the_top_on_the_structures_mesh": 0.0, "parting_Rh1–Cl6_Å": 3.69, "forming_Cl6–Al7_Å": 2.28, "bonded": "Rh to 2 Al and 2 Rh; C to 1 Rh; Cl to 1 Al; Al to 2 Al and 2 Rh; H to 1 Rh"}, "after": {"eV_against_the_top_on_the_structures_mesh": -0.14, "parting_Rh1–Cl6_Å": 3.86, "forming_Cl6–Al7_Å": 2.28, "bonded": "Rh to 1 Al and 2 Rh; C to 1 Rh; Cl to 1 Al; Al to 2 Al and 2 Rh; H to 1 Rh"}}, "at_the_top": {"bonds_to_the_slab_Å": {"Rh1–Rh(s)": [2.65, 2.68], "Rh1–Al(s)": [2.72, 2.87], "C2–Rh(s)": [2.09], "Cl6–Al(s)": [2.49], "Al7–Rh(s)": [2.52, 2.59], "Al7–Al(s)": [2.84, 3.02], "H9–Rh(s)": [1.65]}, "own_bonds_Å": {"Rh1–C2": 1.92, "C2–O3": 1.18, "Rh1–C4": 1.89, "C4–O5": 1.15, "Cl6–Al7": 2.28, "Al7–H8": 1.58, "Al7–H9": 2.01}, "bader_charge_e": -0.3, "bader_charges_e": {"Rh1": -0.1, "C2": 0.8, "O3": -1.1, "C4": 0.94, "O5": -1.09, "Cl6": -0.84, "Al7": 2.05, "H8": -0.67, "H9": -0.29}, "work_function_eV": {"clean": 5.05, "with_it": 5.76}, "d_band_centre_of_the_bonded_atoms_when_clean_eV": -1.61, "largest_move_of_a_slab_atom_Å": 0.2, "wavenumbers_cm-1": "16i 40 45 69 79 88 100 133 143 150 203 272 284 320 339 347 352 385 441 449 491 541 653 1746 1776 1893 1995", "structure_Å": "Rh1 0.00 0.00 1.97; C2 1.03 1.62 1.98; O3 1.49 2.35 2.78; C4 -0.27 -0.49 3.78; O5 -0.38 -0.72 4.91; Cl6 -0.19 -3.64 2.60; Al7 1.73 -4.69 1.99; H8 2.52 -5.10 3.30; H9 0.73 -6.37 1.55; Al(s) -1.70 1.31 0.07; Al(s) 1.71 -1.14 0.20; Rh(s) 0.92 1.43 -0.10; Rh(s) -0.91 -1.13 -0.24; Al(s) -0.06 -3.52 0.12; Al(s) 3.49 -5.96 -0.11; Rh(s) 2.56 -3.58 -0.12; Rh(s) 0.89 -6.05 -0.05"}}, "run_times": ["a search for a fragment's poses with the learned potential PET-MAD (70 atoms): 886 s on 16 vCPUs (AMD EPYC).", "a search for a step's saddles with the learned potential PET-MAD (73 atoms): 857 s on 16 vCPUs (Intel Xeon).", "rev-vdW-DF2 search for a saddle and its ends in our DFT code, with the learned potential PET-MAD choosing the steps, 2 runs (73 atoms): 491 to 511 s each on 16 vCPUs (AMD EPYC).", "rev-vdW-DF2 relaxation of a slab in our DFT code (64 atoms): 21 s on 16 vCPUs (AMD EPYC).", "rev-vdW-DF2 single point on a slab in our DFT code, with a search for lower electronic states, 3 runs (64 to 73 atoms): 12 to 335 s each on 16 vCPUs (AMD EPYC, Intel Xeon).", "r²SCAN+rVV10 single point on a slab in our DFT code, with a search for lower electronic states, 2 runs (64 to 73 atoms): 72 to 103 s each on 16 vCPUs (AMD EPYC).", "optB88-vdW single point on a slab in our DFT code, with a search for lower electronic states, 2 runs (64 to 73 atoms): 21 to 29 s each on 16 vCPUs (AMD EPYC).", "RPBE single point on a slab in our DFT code, with a search for lower electronic states, 2 runs (64 to 73 atoms): 18 to 25 s each on 16 vCPUs (AMD EPYC).", "searches for saddles and their ends with a learned potential, and not DFT (73 atoms): 29 s on one shared H100.", "rev-vdW-DF2 force constants of an adsorbate by finite differences in our DFT code, 2 runs (73 atoms): 270 to 690 s each on 16 vCPUs (Intel Xeon)."]}